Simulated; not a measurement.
{"step": "NiCl2* → NiCl* + Cl*", "covered_by": "H*, 12 in the cell, or 11.5 a nm²", "face": "δ-Ni₂Si(100)", "about": "Part of a network of reactions for the thermal atomic layer deposition of Ni2Si on itself. The slab was cut from the crystal at rev-vdW-DF2's lattice (a = 5.016, b = 3.715, c = 7.040 Å), and is 6.9 Å thick, with its lowest 44% of atoms held and Ni outermost. In rev-vdW-DF2 it had the lowest surface energy, by only 1 to 3%, of 57 endings of 9 low-index faces that aren't polar, each in its smallest cell, at chemical potentials midway between those of the film's equilibria with its two neighbouring solids. In rev-vdW-DF2's tests of this slab with Cl, CO and an adatom, a finer k-mesh than the energies' moved an energy of adsorption by up to 0.007 eV (0.5%), a wider cell (where the site was the same) by 0.009 eV (0.7%), and more held layers by 0.07 eV (5.0%), where the percentages are of those energies' mean size. The film is taken to be this form of the crystal, though it may grow in another, or be amorphous.", "method": "Plane-wave PAW DFT in our DFT code. rev-vdW-DF2 made the structures and vibrations, from starts that learned potentials proposed, and r²SCAN+rVV10, optB88-vdW and RPBE are single points on those structures. optB88-vdW is close kin to rev-vdW-DF2, so their agreement shows little. RPBE has no dispersion, so it binds large fragments too weakly, to the slab and to each other. A star marks what is adsorbed. Energies are electronic, with no zero-point energy unless they say so. PET-MAD ran with D3 dispersion. The slab is Ni48Si24, with its lowest 32 atoms held, in a cell of 1.05 nm² by 22.5 Å, with a dipole correction. Its k-mesh is 2×2 shifted for structures and 3×3 for energies, which are extrapolated from a Gaussian smearing of 0.2 eV. Each energy had a search for lower electronic states. rev-vdW-DF2's also tested for a magnet, and the other methods have spin only where it found one. In a bond or a structure the slab's atoms are marked (s) and the layer's (l), and z is from the slab's highest atom under the layer alone. Atoms count as bonded within 1.22 times the sum of their covalent radii plus 0.1 Å, and hollows of different stacking aren't told apart. Wavenumbers are with the slab held still, so by the reduced mass the stretch of a bond to one of its atoms is too low, by up to about half where that atom is much the lighter. The layer is held still too, so the stretch of a heavy atom's bond to one of its light atoms can be several times too low. The layer's copies are spectators, and whatever the equation names is added to them. Every structure has that same count, which stay whole on the slab but are arranged anew, and its energy is taken against the layer alone, as its own search arranged it, which needn't be the lowest way. What is added can squeeze the spectators into the rest of a small cell, which can cost more than on a wide face at this coverage. Only a metal atom that is added, bare or in a complex, may bond to spectators, and not if one of its ligands is their like. Any other bond to one counts as another species, and so as another step. Whether such a layer would form, or last at a process's temperature, isn't tested here. Each reactant and product is at its lowest found, in a cell of its own with the whole layer. But NiCl2* was sought by landing the free molecule, so a lower form may lie behind a barrier. A path may pass through such a form, and the values still count from the given one.", "the_layer_alone_in_rev-vdW-DF2": {"copies_by_their_bonds": {"H to 1 Ni and 1 Si": 8, "H to 2 Ni": 4}}, "search": "The learned potential PET-MAD began 18 scans and 40 guesses with the bonds half made, tried tops in 80 further arrangements of the spectators, and refined the lowest. DFT tried 2 of its lowest paths, and a lower one may exist. Moves between sites, of the spectators too, are taken to be faster than the step.", "known_errors": ["Against 15 barriers of small molecules on Ru, Rh, Ir and NiAl, derived from measurements (three are those of functionals that match molecular beams, one of them RPBE), the mean absolute error was 0.41 eV (46% of the mean size) in rev-vdW-DF2, 0.50 (55%) in r²SCAN+rVV10, 0.35 (39%) in optB88-vdW and 0.16 (18%) in RPBE. On average rev-vdW-DF2 put the 7 from the gas 0.56 eV (77%) too low, the 5 splittings on the surface 0.29 eV (31%) too low and the 3 recombinations 0.28 eV (22%) too high. In rev-vdW-DF2, 29 differences between them of over 0.2 eV (0.87 on average) were 58% off, and 86% had the right sign. So rev-vdW-DF2 missed our pass mark (0.2 eV and 25%, with differences under 50% off and 85% right in sign). RPBE met it. Trends between faces are barely tested. No measured case had a halogen, a precursor or a large ligand, or was on Mo or a silicide.", "In all 26 whole reactions that were checked against tabulated enthalpies (of metal halides, carbonyls and RuO₄), all four methods put the way from the gaseous precursor to the film too far uphill, by a mean 1.6 to 1.9 eV a molecule (47% to 57% of the mean size). Their spread doesn't show this error, and how it's shared among the steps is unknown.", "That check is of clean faces. Among spectators only two values were checked, water's binding among O on Ru and CO's barrier to burning among O on Rh (with 0.44 of a layer, against the measured 0.5), and the mean absolute error was 0.18 eV (20% of the mean size) in rev-vdW-DF2, 0.33 (37%) in r²SCAN+rVV10, 0.18 (21%) in optB88-vdW and 0.27 (30%) in RPBE. These are too few for a pass.", "A lower arrangement may exist. A fragment that is no step's reactant has seldom had such a start.", "Of 161 random states and tops on covered faces, a search twice as long from another seed found one lower by over 0.1 eV for 29 (18%), by 1.12 eV at most, and only a higher one for 25. It found one for 1 of the 2 that had none.", "In 14 random cases with no spin in the narrower cells, VASP's r²SCAN+rVV10 gave the saddles' heights over their two ends within 0.008 eV of this program's on average (1.0% of their mean size), and 0.04 eV at worst."], "outcome": "The top is a saddle that was converged on DFT's forces, with a negative curvature along its mode. DFT relaxations from its two sides gave the structures before and after it. Those could stop at 0.05 eV/Å, so either may be a shelf and no true minimum.", "top_above_the_reactants_eV": {"covered": {"rev-vdW-DF2": 0.32, "r²SCAN+rVV10": 0.39, "optB88-vdW": 0.31, "RPBE": 0.32, "range": "0.08 eV, 24% of their mean size (0.08 eV without RPBE)"}, "clean": {"rev-vdW-DF2": 0.22, "r²SCAN+rVV10": 0.22, "optB88-vdW": 0.24, "RPBE": 0.22}}, "top_above_the_free_molecule_eV": {"covered": {"rev-vdW-DF2": -2.32, "r²SCAN+rVV10": -2.11, "optB88-vdW": -2.24, "RPBE": -1.12, "range": "1.20 eV, 62% of their mean size (0.21 eV without RPBE)", "signs": "agree"}, "clean": {"rev-vdW-DF2": -3.67, "r²SCAN+rVV10": -3.47, "optB88-vdW": -3.55, "RPBE": -2.52}}, "top_above_the_products_eV": {"covered": {"rev-vdW-DF2": 0.97, "r²SCAN+rVV10": 1.02, "optB88-vdW": 0.88, "RPBE": 0.73, "range": "0.29 eV, 32% of their mean size (0.14 eV without RPBE)"}, "clean": {"rev-vdW-DF2": 0.4, "r²SCAN+rVV10": 0.47, "optB88-vdW": 0.37, "RPBE": 0.34}}, "reaction_energy_eV": {"covered": {"rev-vdW-DF2": -0.65, "r²SCAN+rVV10": -0.63, "optB88-vdW": -0.57, "RPBE": -0.41, "range": "0.24 eV, 42% of their mean size (0.08 eV without RPBE)", "signs": "agree"}, "clean": {"rev-vdW-DF2": -0.18, "r²SCAN+rVV10": -0.25, "optB88-vdW": -0.13, "RPBE": -0.12}}, "rise_of_the_top_from_the_clean_face_eV": {"rev-vdW-DF2": 1.34, "r²SCAN+rVV10": 1.36, "optB88-vdW": 1.3, "RPBE": 1.4, "range": "0.10 eV, 7% of their mean size (0.06 eV without RPBE)", "signs": "agree"}, "entrance": "PET-MAD pressed the molecule through the layer onto the slab and lifted it off in several ways, and DFT relaxed only the highest point of the lowest one or two, with the height of its centre held and springs that keep its bonds from stretching far, which can raise it. A point whose layer then moved by over 0.8 Å is passed over, so the easiest way in may be lower. It lay 2.3 Å from the slab, and at -0.75 eV against the free molecule in rev-vdW-DF2. So no clear barrier over the gas was seen, but the potential may hide one further in. The layer moved by up to 0.3 Å in that relaxation, so a point further in may lie higher.", "rates": {"about": "By transition-state theory, at kT/h over the highest in free energy of the top and the two sides, with no tunnelling, diffusion or count of equivalent paths. Where two fragments meet, a constant is per site, and is to be multiplied by both coverages. The adsorbate's atoms vibrate harmonically on a rigid slab, with imaginary modes and those under 50 cm⁻¹ raised to that, which understates the entropy of what is loosely bound. They leave out the layer's own vibrations and the entropy of its arrangements.", "°C": [200, 300, 400], "forward": {"rev-vdW-DF2_zero_point_change_to_the_top_eV": -0.02, "rev-vdW-DF2_prefactor_over_the_top_at_300_°C_per_s": "6.8e+12", "log10_rate_constant_per_s": {"rev-vdW-DF2": [9.6, 10.1, 10.6], "r²SCAN+rVV10": [8.8, 9.6, 10.1], "optB88-vdW": [9.7, 10.2, 10.6], "RPBE": [9.6, 10.2, 10.6], "range": [0.9, 0.6, 0.5], "range_without_RPBE": [0.9, 0.6, 0.5]}}, "backward": {"rev-vdW-DF2_zero_point_change_to_the_top_eV": -0.01, "rev-vdW-DF2_prefactor_over_the_top_at_300_°C_per_s": "9.3e+12", "log10_rate_constant_per_s": {"rev-vdW-DF2": [2.8, 4.6, 5.8], "r²SCAN+rVV10": [2.2, 4.1, 5.5], "optB88-vdW": [3.7, 5.4, 6.5], "RPBE": [5.3, 6.7, 7.6], "range": [3.1, 2.6, 2.1], "range_without_RPBE": [1.5, 1.3, 1.0]}}, "from_the_gas": {"about": "Of an ideal gas that is trapped at every collision, and then either leaves or takes this step, on 15 sites a nm². It assumes a free way to where the path begins, which may be a ready hole in the layer, so the real chance may be orders of magnitude lower.", "collisions_per_site_and_s_at_10_Pa": [7100.0, 6400.0, 5900.0], "log10_chance_per_collision_if_the_way_in_is_free": {"rev-vdW-DF2": [0.0, 0.0, 0.0], "r²SCAN+rVV10": [0.0, 0.0, 0.0], "optB88-vdW": [0.0, 0.0, 0.0], "RPBE": [0.0, 0.0, 0.0], "range": [0.0, 0.0, 0.0], "range_without_RPBE": [0.0, 0.0, 0.0]}}}, "in_rev-vdW-DF2": {"apart": {"NiCl2*": "Ni to 3 Ni and 1 Si; Cl to 1 Ni (×2); Ni to a spectator's H", "NiCl*": "Ni to 4 Ni and 2 Si; Cl to 2 Ni; Ni to a spectator's H (×2)", "Cl*": "Cl to 2 Ni"}, "along_the_path": {"before": {"eV_against_the_top_on_the_structures_mesh": -0.12, "parting_Ni1–Cl3_Å": 2.29, "bonded": "Ni to 3 Ni and 1 Si; Cl to 1 Ni (×2); Ni to a spectator's H"}, "top": {"eV_against_the_top_on_the_structures_mesh": 0.0, "parting_Ni1–Cl3_Å": 2.87, "bonded": "Ni to 3 Ni and 1 Si; Cl to 1 Ni (×2); Ni to a spectator's H"}, "after": {"eV_against_the_top_on_the_structures_mesh": -0.07, "parting_Ni1–Cl3_Å": 3.75, "bonded": "Ni to 4 Ni and 1 Si; Cl to 1 Ni; Cl to 1 Ni and 1 Si; Ni to a spectator's H"}}, "at_the_top": {"bonds_to_the_slab_Å": {"Ni1–Si(s)": [2.21], "Ni1–Ni(s)": [2.39, 2.61, 2.62], "Cl2–Ni(s)": [2.29], "Cl3–Ni(s)": [2.17]}, "own_bonds_Å": {"Ni1–Cl2": 2.2}, "bader_charge_e": -0.76, "bader_charges_e": {"Ni1": 0.2, "Cl2": -0.48, "Cl3": -0.47}, "work_function_eV": {"the_layer_alone": 5.33, "with_it": 5.76}, "wavenumbers_cm-1": "49i 58 80 98 151 189 207 273 329", "to_the_nearest_spectators_Å": ["Ni1–H(l) 1.61", "Cl2–H(l) 2.56", "Cl3–H(l) 2.73"], "structure_Å": "Ni1 0.00 0.00 1.25; Cl2 0.73 -1.69 2.45; Cl3 -2.71 -0.39 2.09; Si(s) 0.32 -0.09 -0.93; Ni(s) -0.18 2.09 -0.32; Ni(s) 0.84 -2.26 0.23; Ni(s) -2.09 0.32 0.13; H(l) -0.77 1.40 1.05; H(l) 2.40 -1.68 0.50; H(l) -4.23 -2.16 0.66"}}, "run_times": ["a search for a fragment's layers with the learned potential PET-MAD (97 atoms): 1,831 s on 16 vCPUs (AMD EPYC).", "anneals by molecular dynamics, and relaxations with a learned potential, and not DFT (84 atoms): 115 s on one shared H100.", "relaxations with a learned potential, and not DFT (84 atoms): 1 s on one shared H100.", "rev-vdW-DF2 relaxation of a slab in our DFT code, 5 runs (84 atoms): 44 to 81 s each on 16 vCPUs (AMD EPYC).", "rev-vdW-DF2 single point on a slab in our DFT code, with a search for lower electronic states, 3 runs (84 to 87 atoms): 35 to 680 s each on 16 vCPUs (AMD EPYC, Intel Xeon).", "a search for a fragment's poses with the learned potential PET-MAD (75 atoms): 474 s on 16 vCPUs (AMD EPYC).", "a search for a step's saddles with the learned potential PET-MAD, 2 runs (75 to 87 atoms): 386 to 1,005 s each on 16 vCPUs (AMD EPYC, Intel Xeon).", "a search for a fragment's poses among spectators with the learned potential PET-MAD (87 atoms): 474 s on 16 vCPUs (AMD EPYC).", "rev-vdW-DF2 search for a saddle and its ends in our DFT code, with the learned potential PET-MAD choosing the steps (87 atoms): 921 s on 16 vCPUs (Intel Xeon).", "r²SCAN+rVV10 single point on a slab in our DFT code, with a search for lower electronic states, 2 runs (84 to 87 atoms): 151 to 183 s each on 16 vCPUs (AMD EPYC, Intel Xeon).", "optB88-vdW single point on a slab in our DFT code, with a search for lower electronic states, 2 runs (84 to 87 atoms): 46 to 50 s each on 16 vCPUs (AMD EPYC).", "RPBE single point on a slab in our DFT code, with a search for lower electronic states, 2 runs (84 to 87 atoms): 43 to 66 s each on 16 vCPUs (AMD EPYC, Intel Xeon).", "rev-vdW-DF2 force constants of an adsorbate by finite differences in our DFT code (87 atoms): 530 s on 16 vCPUs (Intel Xeon)."]}